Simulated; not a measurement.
{"formula": "MnCu6Ga2", "space_group": "C2/m", "property": "magnetic moments under pressure", "method": {"name": "r²SCAN, from cells of slightly less and more volume with the shape and atoms relaxed, at 0 K", "program": "dft", "known_error": "In our tests of r²SCAN on three strongly magnetic metals, the net moment's fall with pressure was within 12% of the measured one in two of them, but three times too small in YFe₂, and in 29 crystals whose d ln m/d ln V was 1 or more, another meta-GGA found no magnetic order in half, and typically differed by a factor of two in the rest."}, "notes": ["The remaining notes are on the crystal's structure and ground state.", "r²SCAN can give a metal moments that are too large, or that the real one lacks, and can choose the wrong order."], "caution": "Some of these results are doubtful; see the notes after them.", "values": {"log_moment_slope_with_log_volume": 0.37, "hydrostatic_bulk_modulus_GPa": 116}, "structure": {"cell": {"a": 8.125, "b": 3.733, "c": 7.778, "beta": 95.2}, "sites": [["Mn", "2a", 0, 0, 0], ["Cu", "4i", 0.2249, 0, 0.403], ["Cu", "4i", 0.3107, 0, 0.1042], ["Cu", "4i", 0.3841, 0, 0.7874], ["Ga", "4i", 0.0771, 0, 0.672]], "relaxed_in": "r²SCAN", "starting_structure": "a calculated one from the Alexandria database"}, "ground_state": {"method": "r²SCAN", "program": "dft", "energy_above_hull_meV_per_atom": 85, "magnetic_order": "antiferromagnetic"}, "notes_on_the_results": {"notes": ["With 2% less and more volume (steps of 0.02 in ln V), and the shape and atoms relaxed, in the same magnetic order, the pressure changes by +2.37 and −2.27 GPa, which is a bulk modulus of 116 GPa. Each 1% of volume changes a by 0.55%, b by −0.14% and c by 0.57%, and the angles too.", "The integral of the spin density's size, which is 0.53 μB per atom, changes by −0.78% when squeezed and by +0.70% when stretched, so d ln m/d ln V is 0.37.", "Its elastic constants didn't settle whether the structure is mechanically stable, and these results are for it with its symmetry kept.", "The remaining notes are on the crystal's structure and ground state.", "In its magnetic order, a distortion shifts atoms by up to 0.02 Å, which is averaged out in the structure that is given."]}, "run_times": {"this_property": ["r²SCAN relaxation in a fixed cell, 9 runs (36 atoms, 216 k-points, spin-polarised): from 87 s (2 steps) to 2.3 min (4 steps) on 16 vCPUs (AMD EPYC), summing to 16 min."]}}